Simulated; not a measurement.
{"formula": "Ni2PdS4", "space_group": "Fd-3m", "property": "orbital make-up of the electronic states", "method": {"name": "r²SCAN, with Löwdin's projections of the states", "program": "our DFT code", "known_error": "In our tests on 61 crystals, our DFT code and VASP agreed within 0.05 eV on a centre and 1 point on a share nine times in ten, but another choice of orbitals often changes a share by 10 to 60% of itself, and typically moves a centre by 0.1 eV, or by 0.3 for an early metal's d and 0.7 for a metal's p."}, "notes": ["Our DFT code projects the states on free atoms' orbitals, made orthogonal by Löwdin's method, and our own script averages over energy, so counts and shares are approximate.", "A shell's centre is the mean energy of the middle 80% of its filled states, over all its element's atoms, and its marks are the means around their 10% and 90% points. Its count includes its share of the bonds, so a formally empty shell has one too.", "Energies are from the Fermi level, and states are counted down to −12 eV, or −17 for S 3p. A shell may have gaps between its marks, so its centre is a mean and needn't be a level. Weight in a distant band can pull a mark far out, and the centre too.", "Densities of states are of both spins, and are converged to about 5%, except beside narrow peaks and in dips. Those at the Fermi level are averaged over about 0.1 eV, so beside a steep edge they take in its tail.", "The rest of the states lies in shells that aren't named, such as most elements' outer s, or in no orbital, as between the atoms. Most metals' empty p shells aren't projected on, so their neighbours' counts and shares take in part of that weight."], "caution": "The crystal's structure or ground state is in some doubt; see the notes after the results.", "structure": {"origin_choice": 2, "cell": {"a": 9.632}, "sites": [["Ni", "16c", 0, 0, 0], ["Pd", "8b", 0.375, 0.375, 0.375], ["S", "32e", 0.2359, 0.2359, 0.2359]], "relaxed_in": "r²SCAN", "starting_structure": "a calculated one from the Alexandria database"}, "values": {"filled_shells": {"Ni 3d": {"electrons_per_atom": 8.5, "centre_eV": -3.1, "lower_mark_eV": -5.2, "upper_mark_eV": -1.7}, "Pd 4d": {"electrons_per_atom": 8.9, "centre_eV": -3.34, "lower_mark_eV": -5.8, "upper_mark_eV": -1.3}, "S 3p": {"electrons_per_atom": 4.5, "centre_eV": -4.58, "lower_mark_eV": -6.9, "upper_mark_eV": -1.3}}, "states_at_the_fermi_level_per_eV_per_atom": 0.45, "mean_states_per_eV_per_atom_in_ranges_from_the_fermi_level": {"−1.5 to 0 eV": 0.44, "−0.3 to 0 eV": 0.33, "0 to 0.3 eV": 0.61, "0 to 1.5 eV": 0.76}, "shares_at_the_fermi_level_percent": {"S 3p": 48, "Ni 3d": 30, "Pd 4d": 14, "the rest": 8}, "states_at_the_fermi_level_per_eV_per_atom_of_its_element": {"Ni 3d": 0.48, "Pd 4d": 0.43, "S 3p": 0.38}}, "ground_state": {"method": "r²SCAN", "program": "our DFT code", "energy_above_hull_meV_per_atom": 49, "magnetic_order": "ferromagnetic", "kind_of_order_is_decided_in_this_method": false}, "notes_on_the_results": {"notes": ["Within 1.5 eV of the Fermi level the density of states, per eV and atom and averaged over about 0.1 eV, is highest (0.92) at +0.40 eV. It stays above half of that from +0.03 to +1.43 eV. Within 1.5 eV of the Fermi level it is lowest (0.26) at the upper end of that range.", "The remaining notes are on the crystal's structure and ground state.", "The magnetic order is undecided, since the lowest states are too close to rank with confidence. DFT often gives a metal weak moments that the real one lacks, so this one's may not be real."]}, "run_times": {"this_property": ["Our DFT code, r²SCAN single point with density of states, 2 runs (14 atoms, 12×12×12 k-mesh for the density of states, spin-polarised): 31 s (7×7×7 k-mesh) and 52 s (10×10×10 k-mesh) on 16 vCPUs (AMD EPYC)."]}}